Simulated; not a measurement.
{"formula": "EuCu2", "space_group": "Imma", "property": "orbital make-up of the electronic states", "method": {"name": "r²SCAN, with Löwdin's projections of the states", "program": "our DFT code", "known_error": "In our tests on 61 crystals, our DFT code and VASP agreed within 0.05 eV on a centre and 1 point on a share nine times in ten, but another choice of orbitals often changes a share by 10 to 60% of itself, and typically moves a centre by 0.1 eV, or by 0.3 for an early metal's d and 0.7 for a metal's p."}, "notes": ["Our DFT code projects the states on free atoms' orbitals, made orthogonal by Löwdin's method, and our own script averages over energy, so counts and shares are approximate.", "A shell's centre is the mean energy of the middle 80% of its filled states, over all its element's atoms, and its marks are the means around their 10% and 90% points. Its count includes its share of the bonds, so a formally empty shell has one too.", "Energies are from the Fermi level, and states are counted down to −12 eV, or −17 for Eu 5d. A shell may have gaps between its marks, so its centre is a mean and needn't be a level. Weight in a distant band can pull a mark far out, and the centre too.", "Densities of states are of both spins, and are converged to about 5%, except beside narrow peaks and in dips. Those at the Fermi level are averaged over about 0.1 eV, so beside a steep edge they take in its tail.", "The rest of the states lies in shells that aren't named, such as most elements' outer s, or in no orbital, as between the atoms. Most metals' empty p shells aren't projected on, so their neighbours' counts and shares take in part of that weight.", "The d shell of Eu is wide enough to take in part of the neighbours' states, so its weight in the filled states and at the Fermi level can be too high.", "These states are calculated without spin–orbit coupling, which would split Eu 4f.", "The remaining notes are on the crystal's structure and ground state.", "r²SCAN puts Eu's filled 4f levels too high, which narrows the gap of a compound of divalent Eu or closes it, and its volume can be 5% too small.", "r²SCAN can choose the wrong magnetic order in a metal."], "structure": {"cell": {"a": 4.38, "b": 7.109, "c": 7.352}, "sites": [["Eu", "4e", 0, 0.25, 0.0485], ["Cu", "8h", 0, 0.0634, 0.6634]], "relaxed_in": "r²SCAN", "starting_structure": "a calculated one from the Materials Project"}, "values": {"filled_shells": {"Eu 5d": {"electrons_per_atom": 2.0, "centre_eV": -2.55, "lower_mark_eV": -4.7, "upper_mark_eV": -0.4}, "Eu 4f": {"electrons_per_atom": 6.8, "centre_eV": -0.42, "lower_mark_eV": -0.6, "upper_mark_eV": -0.3}, "Cu 3d": {"electrons_per_atom": 9.7, "centre_eV": -3.01, "lower_mark_eV": -3.7, "upper_mark_eV": -2.2}}, "states_at_the_fermi_level_per_eV_per_atom": 0.52, "mean_states_per_eV_per_atom_in_ranges_from_the_fermi_level": {"−1.5 to 0 eV": 1.85, "−0.3 to 0 eV": 0.87, "0 to 0.3 eV": 0.54, "0 to 1.5 eV": 0.63}, "shares_at_the_fermi_level_percent": {"Eu 5d": 36, "Eu 4f": 29, "Cu 3d": 7, "the rest": 27}, "states_at_the_fermi_level_per_eV_per_atom_of_its_element": {"Eu 5d": 0.57, "Eu 4f": 0.45, "Cu 3d": 0.058}}, "ground_state": {"method": "r²SCAN", "program": "our DFT code", "energy_above_hull_meV_per_atom": 2, "magnetic_order": "ferromagnetic"}, "notes_on_the_results": {"notes": ["Within 1.5 eV of the Fermi level the density of states, per eV and atom and averaged over about 0.1 eV, is highest (8.54) at −0.40 eV. It stays above half of that from −0.53 to −0.28 eV. Within 1.5 eV of the Fermi level it is lowest (0.38) at −0.95 eV."]}, "run_times": {"this_property": ["Our DFT code, r²SCAN single point with density of states (6 atoms, 10×10×10 k-mesh, 18×18×18 k-mesh for the density of states, spin-polarised): 1.7 min on 16 vCPUs (AMD EPYC)."]}}